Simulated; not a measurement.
{"formula": "Ga3AlO6", "space_group": "R-3", "property": "point defect", "of": {"defect": "Fe on Ga's site", "site": ["Ga", "6c", 0, 0, 0.1784]}, "method": {"name": "r²SCAN supercell at one k-point, searched from several starting structures in PBEsol, corrected for its size, and set against HSE06's band edges", "program": "VASP 6.6.1, with our DFT code for the band edges and the permittivity, and pydefect 0.10.1 for the correction", "known_error": "Twenty-nine levels of Ti to Cu, nearly all in tetrahedral semiconductors, were 0.2 eV from measured ones on average, but both in gaps of over 3.5 eV were 0.8 too high; formation energies were 0.5 eV off for Schottky and Frenkel pairs, nearly all in halides, and a like calculation of neutral oxygen vacancies was 0.8 eV off."}, "notes": ["Only the nearest neighbours are listed, so longer bonds may be left out. An element's sites are numbered in the order in which the structure lists them.", "The remaining notes are on the crystal's structure and ground state.", "The gap in r²SCAN is typically 20 to 30% too narrow, by our tests."], "caution": "Some of these results are doubtful; see the notes after them.", "values": {"stable_charges": null, "transition_levels": null, "formation_energy_with_fermi_level_at_valence_band_top_eV": null, "formation_energy_with_fermi_level_in_mid_gap_eV": null}, "structure": {"cell": {"a": 4.929, "c": 26.675}, "sites": [["Ga", "6c", 0, 0, 0.0737], ["Ga", "6c", 0, 0, 0.1784], ["Ga", "6c", 0, 0, 0.3213], ["Al", "6c", 0, 0, 0.4258], ["O", "18f", 0.001, 0.2994, 0.3759], ["O", "18f", 0.0109, 0.6955, 0.1246]], "relaxed_in": "r²SCAN", "starting_structure": "an ordered model of a disordered alloy, made by putting other elements into a structure from the Materials Project or the Crystallography Open Database and relaxing it with the learned potential PET-OMat"}, "ground_state": {"method": "r²SCAN", "program": "our DFT code", "energy_above_hull_meV_per_atom": 21, "magnetic_order": "none"}, "notes_on_the_results": {"notes": ["Charges from +3 to −3 were calculated, in a supercell of 80 atoms whose images lie 9.9 Å apart. There, at one mean-value k-point, away from Γ, VASP relaxed 146 defect structures with PBEsol, and then, with r²SCAN, the best at each charge that the defect held. A relaxation stops, often at its first step in the second functional, once it is predicted to gain under 4 meV more in the first or 8 meV in the second, and that gain is counted. One that runs out of steps may have up to 50 meV left. The size correction (after Kumagai and Oba) uses a static permittivity of 11.5 to 16.3 by axis. Each of three sites of Ga had its own search through the charges. The numbers here are for the site Ga2, on which the defect costs least in PBEsol at a charge of −1.", "The band edges are HSE06's, by our DFT code, 5.3 eV apart. Aligned by the mean electrostatic potential, HSE06's valence-band top lies 0.82 eV below r²SCAN's, and its conduction-band bottom 0.25 eV above r²SCAN's, whose gap is 4.21 eV with the supercell's settings. Unless it is said below, a deep level stays put while those edges move, so its depth changes by that edge's shift.", "The defect's levels aren't settled, since at a charge of −2 and −3 a run didn't finish or didn't settle.", "The study goes on without counting those runs of the defect, so none of the numbers below is settled. That leaves no calculated state at a charge of −2 and −3, though one there may be stable. It may lie far lower, so any formation energy below may be far too high, and any charge beyond those that were calculated is a guess. As the Fermi level rises through the gap, the defect's charge goes from +2 to +1, then 0, then −1. (+2/+1) lies 1.39 eV above the valence-band top and 3.88 eV below the conduction-band bottom. (+1/0) lies 1.51 eV above the valence-band top and 3.77 eV below the conduction-band bottom. (0/−1) lies 4.24 eV above the valence-band top and 1.03 eV below the conduction-band bottom.", "At a charge of −1, with four unpaired electrons and 93% of the atoms' spin on one Fe, it has 6 O at 2.00 to 2.23 Å, where Ga had 6 O at 1.92 to 2.10 Å. At a charge of 0, with five unpaired electrons and 85% of the atoms' spin on one Fe, it has 6 O at 1.93 to 2.15 Å, where Ga had 6 O at 1.92 to 2.10 Å. At a charge of +1, with four unpaired electrons and 86% of the atoms' spin on one Fe, it has 6 O at 1.83 to 2.15 Å, where Ga had 6 O at 1.92 to 2.10 Å. At a charge of +2, with three unpaired electrons and 81% of the atoms' spin on one Fe, it has 6 O at 1.81 to 1.97 Å, where Ga had 6 O at 1.92 to 2.10 Å.", "Formation energy, not settled: 0.31 eV with the Fermi level in mid-gap (−2.59 eV at the valence-band top and −0.73 eV at the conduction-band bottom), under the conditions of growth that favour the defect most, with chemical potentials, counted from the elements at 0 K, of −2.57 eV for Fe and −3.57 eV for Ga, in equilibrium with solid Ga₂O₃ from the Materials Project and solid Fe₂O₃ from the Materials Project. Where the energy is below zero, the defect would form until it had moved the Fermi level. These energies put the crystal 21 meV per atom above its competing phases of other formulas, which is within the functional's error, so it is taken as level with them, which narrows the chemical potentials' range or fixes them.", "At a charge of +1 the defect can capture an electron from the conduction-band bottom, which frees 3.77 eV. Its luminescence isn't settled, since its levels aren't, so these numbers are only for information. The atoms then move, by 1.7 amu^½ Å in mass-weighted distance, and give 1.12 eV to phonons, so the emission peaks at 2.65 eV. Of that relaxation, 0.39 eV is the correction for the cell's size, mostly for the ions' polarisation beyond it. The motion and its forces are only those within the cell. By the forces that set off that motion, the phonons' mean energy is 76 meV, and so the Huang–Rhys factor is 15. That makes the band 0.69 eV wide at half its height in the cold, and 0.73 eV at 300 K. The two states' parabolas cross 1.6 eV up, which is the classical barrier to capture without light. Any error in HSE06's gap passes into these energies.", "At a charge of −2 and −3 at least one starting structure didn't settle, or rearranged the whole cell, and is left out. Where Fe has a partly filled d or f shell, its levels are less sure, since r²SCAN misplaces such a shell. The spin isn't settled, since with two unpaired electrons the charge of +1 lies only about 0.06 eV higher than with four. At a charge of +3 a state with four unpaired electrons lay lowest in PBEsol, but had some of its charge in a band. So the one that was kept, with no unpaired electrons, may be an excited state, and that charge more stable than it seems.", "The levels on the other sites are only for information, and are from r²SCAN's energies, counted from HSE06's valence-band top. On Ga3 it costs 0.04 eV more in mid-gap, and has (+2/+1) at 1.38 eV; (+1/0) at 1.52 eV; (0/−1) at 4.22 eV. On Ga1 it costs 0.04 eV more in mid-gap, and has (+2/+1) at 1.42 eV; (+1/0) at 1.77 eV; (0/−1) at 4.31 eV, though that isn't settled. On Ga1 the levels aren't settled, since at a charge of +1 a run didn't finish or didn't settle. So a lower state on another site may have been missed."]}, "run_times": {"this_property": ["Our DFT code, r²SCAN single point (20 atoms, 50 k-points): 4 s on 4 vCPUs (AMD EPYC).", "Our DFT code, HSE06 single point with band energies (20 atoms, 32 k-points, bands at 2 k-points): 32 s on 16 vCPUs (AMD EPYC).", "Our DFT code, r²SCAN single point with band energies (20 atoms, 108 k-points, bands at 4 k-points): 10 s on 4 vCPUs (AMD EPYC).", "Our DFT code, r²SCAN DFPT Γ-point phonons, permittivity and Born charges with their ground state (20 atoms, 50 k-points, further k-points of its own for the field's response): 22 s on 16 vCPUs (AMD EPYC).", "pydefect, finite-size charge corrections, 148 runs: 2 to 4 s each on 4 vCPUs, summing to 5.5 min.", "Its runs, timed or not, include those on the perfect crystal, and any on an element, but not those behind its hull of competing phases."]}}